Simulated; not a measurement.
{"formula": "Y2Si2O7", "space_group": "P2_1/c", "property": "band gap under pressure", "method": {"name": "r²SCAN, from cells of slightly less and more volume with the shape and atoms relaxed, at 0 K", "program": "dft", "known_error": "In our tests of r²SCAN on nine mostly stiff crystals without moments, the gap's dE/d ln V was on average 1.0 eV from the measured one and its dE/dP 7 meV per GPa, though a soft crystal's error per GPa can be many times that."}, "notes": ["The remaining notes are on the crystal's structure and ground state.", "The gap in r²SCAN is typically 20 to 30% too narrow, by our tests."], "values": {"gap_slope_with_pressure_meV_per_GPa": 29.3, "gap_slope_with_log_volume_eV": -4.15, "least_direct_gap_slope_with_log_volume_eV": -4.2, "hydrostatic_bulk_modulus_GPa": 142}, "measured": ["Measured: bulk modulus 112 GPa (γ, ceramic)."], "structure": {"cell": {"a": 4.701, "b": 10.852, "c": 5.594, "beta": 96.08}, "sites": [["Y", "4e", 0.388, 0.1507, 0.5927], ["Si", "4e", 0.1404, 0.6118, 0.3566], ["O", "2a", 0, 0, 0], ["O", "4e", 0.1179, 0.2018, 0.2512], ["O", "4e", 0.2944, 0.5514, 0.1348], ["O", "4e", 0.3772, 0.6823, 0.5399]], "relaxed_in": "r²SCAN", "starting_structure": "a calculated one from the Materials Project"}, "ground_state": {"method": "r²SCAN", "program": "dft", "energy_above_hull_meV_per_atom": 0, "band_gap_eV": 5.62, "magnetic_order": "none"}, "notes_on_the_results": {"notes": ["With 2% less and more volume (steps of 0.02 in ln V), and the shape and atoms relaxed, the pressure changes by +2.93 and −2.74 GPa, which is a bulk modulus of 142 GPa. Each 1% of volume changes a by 0.41%, b by 0.22% and c by 0.38%, and the angles too.", "The r²SCAN gap changes by +83 meV when squeezed and by −83 meV when stretched, so dE/d ln V is −4.15 eV and dE/dP is 29.3 meV per GPa.", "The least direct gap changes by +83 meV when squeezed and by −85 meV when stretched, so its dE/d ln V is −4.20 eV and its dE/dP is 29.6 meV per GPa."]}, "run_times": {"this_property": ["r²SCAN relaxation in a fixed cell, 7 runs (22 atoms, 144 k-points): from 16 s (3 steps) to 80 s (5 steps) on 16 vCPUs (AMD EPYC), summing to 3.8 min.", "r²SCAN single point with band energies, 3 runs (22 atoms, 40 k-points): from 5 s (bands at 48 k-points) to 13 s (bands at 46 k-points) on 16 vCPUs (AMD EPYC), summing to 24 s.", "Together these used 67 vCPU-minutes."]}}